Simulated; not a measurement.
{"formula": "Cs2CrP3O10", "space_group": "P2_1/c", "property": "relaxed structure and formation energy", "method": {"name": "r²SCAN+U (U = 1 eV on Cr)", "program": "dft", "known_error": "On oxides and halides with a U in our tests, it missed measured formation enthalpies by 0.03 eV per atom and volumes by 1% on average. Its competing phases and elements may have used any of our builds. Put on one zero, their energies agreed within 0.13 meV per atom in nine of ten, but about one magnetic run in fifty ended in another state."}, "notes": ["A learned potential took the relaxation's first steps, and DFT finished it. No distortion of lower symmetry was looked for, except any that an order of spins or orbitals brings, so the crystal may be unstable against one.", "The hull is built from a list of measured and predicted phases of these elements, in the same method. Most of those were relaxed by a learned potential and then loosely by DFT, which in a few left the potential's cell as it was.", "The energies of the metals with a U, and of O₂, F₂ and Cl₂, each have a shift that is fitted to measured formation enthalpies.", "A label such as Cs1 counts that element's sites, in the structure's order.", "The formation energy is relative to bcc Cs, Cr's fitted energy, black P (measured enthalpies usually start from red P or else from white P, which lies higher) and O₂'s fitted energy.", "Our list of phases has no other structure of this formula, so none was compared.", "In our tests on oxides, the gap in r²SCAN with a U missed measured ones by 0.5 eV on average, and was about as often too wide as too narrow.", "r²SCAN+U can choose the wrong magnetic order, or give one to a crystal that really has none."], "structure": {"cell": {"a": 12.418, "b": 9.009, "c": 9.629, "beta": 95.68}, "sites": [["Cs", "4e", 0.0386, 0.1031, 0.2358], ["Cs", "4e", 0.3542, 0.1153, -0.0044], ["Cr", "4e", 0.3461, 0.6488, 0.8588], ["P", "4e", 0.1868, 0.717, 0.5695], ["P", "4e", 0.2404, 0.038, 0.5786], ["P", "4e", 0.4497, 0.5793, 0.1803], ["O", "4e", 0.0713, 0.6698, 0.5577], ["O", "4e", 0.1759, 0.1678, 0.6132], ["O", "4e", 0.1871, 0.6103, 0.127], ["O", "4e", 0.2365, 0.7205, 0.4305], ["O", "4e", 0.2592, 0.631, 0.6785], ["O", "4e", 0.2651, 0.0232, 0.4282], ["O", "4e", 0.3546, 0.0468, 0.6731], ["O", "4e", 0.4302, 0.678, 0.303], ["O", "4e", 0.4401, 0.6575, 0.0405], ["O", "4e", 0.447, 0.5059, 0.7819]], "relaxed_in": "r²SCAN+U (U = 1 eV on Cr)", "before_relaxation": {"source": "a calculated one from the Materials Cloud three-dimensional crystals database, as copied in the data set Massive Atomic Diversity", "space_group": "P2_1/c", "cell": {"a": 12.437, "b": 8.948, "c": 9.6, "beta": 95.57}, "sites": [["Cs", "4e", 0.0377, 0.1087, 0.2309], ["Cs", "4e", 0.3568, 0.111, 0.0004], ["Cr", "4e", 0.3464, 0.6508, 0.8593], ["P", "4e", 0.1868, 0.7185, 0.5696], ["P", "4e", 0.2392, 0.0422, 0.5739], ["P", "4e", 0.4478, 0.5764, 0.1808], ["O", "4e", 0.0718, 0.6652, 0.5615], ["O", "4e", 0.175, 0.1766, 0.6039], ["O", "4e", 0.1825, 0.6055, 0.1242], ["O", "4e", 0.2343, 0.7217, 0.4271], ["O", "4e", 0.2638, 0.6355, 0.678], ["O", "4e", 0.2663, 0.0237, 0.423], ["O", "4e", 0.3523, 0.0514, 0.673], ["O", "4e", 0.4294, 0.6739, 0.3075], ["O", "4e", 0.4377, 0.6588, 0.041], ["O", "4e", 0.4482, 0.5105, 0.7822]]}}, "values": {"formation_energy_eV_per_atom": -2.552, "energy_above_hull_meV_per_atom": 0, "band_gap_eV": 3.64, "gap_is_direct": true, "least_direct_gap_eV": 3.64, "density_g_per_cm3": 3.54, "volume_Å3_per_atom": 16.75, "magnetic_order": "antiferromagnetic", "kind_of_order_is_decided_in_this_method": true, "net_moment_μB_per_formula_unit": 0.0, "dimensions_of_bonding": 3, "is_polar": false, "nearest_neighbours_Å": {"P–O": 1.47, "Cr–O": 1.96, "Cs–O": 2.99}, "neighbours": {"Cs1": "10 O at 2.99 to 3.99 Å [3 more O at 4.46 to 4.55 Å]", "Cs2": "10 O at 3.08 to 3.49 Å [1 more O at 3.94 Å]", "Cr": "6 O at 1.96 to 2.01 Å [CrO₆ octahedron, angles 86 to 95°]", "P1, P2 and P3": "4 O at 1.47 to 1.65 Å", "O1": "1 P at 1.49 Å and 3 Cs (1 at 3.05, 1 at 3.07 and 1 at 3.25 Å)", "O2": "1 P at 1.47 Å and 4 Cs (2 at 2.99 to 3.24 and 2 at 3.90 to 3.99 Å)", "O3": "2 P at 1.58 and 1.65 Å (133° apart) and 1 Cs at 3.21 Å", "O4, O9 and O10": "1 P at 1.51 to 1.53 Å, 1 Cr at 1.97 to 2.01 Å (P–O–Cr 132 to 142°) and 1 Cs at 3.08 to 3.39 Å", "O5": "1 P at 1.52 Å, 1 Cr at 1.96 Å (P–O–Cr 144°) and 2 Cs at 3.14 and 3.54 Å", "O6 and O8": "1 P at 1.52 Å, 1 Cr at 1.98 to 2.00 Å (P–O–Cr 123 to 143°) and 2 Cs at 3.20 to 3.48 Å", "O7": "2 P at 1.61 and 1.63 Å (126° apart) and 2 Cs at 3.17 and 3.49 Å"}, "shortest_distances_of_other_pairs_Å": {"Cs–P": 3.55}, "lowest_mixture_of_other_formulas": [{"formula": "CsCrP2O7", "space_group": "P2_1/c", "share_of_atoms": 0.688, "formation_energy_eV_per_atom": -2.547, "structure_is_from": "the Materials Project"}, {"formula": "CsPO3", "space_group": "P2_1/c", "share_of_atoms": 0.312, "formation_energy_eV_per_atom": -2.541, "structure_is_from": "the Materials Project"}], "energy_above_that_mixture_meV_per_atom": -7}, "notes_on_the_results": {"notes": ["Through its 6 O, Cr shares corners with 6 P. Through its 4 O, P1 shares corners with 2 Cr and 1 P (P–O–P 133°). Through its 4 O, P2 shares corners with 1 Cr and 2 P (P–O–P 126 to 133°). Through its 4 O, P3 shares corners with 3 Cr and 1 P (P–O–P 126°). That count leaves out Cs.", "Occupations of the d shells' natural orbitals, out of 1 for each spin, with U = 1 eV on Cr: Cr, majority 0.98 × 2, 0.97, 0.27 × 2 and minority 0.22 × 2, 0.09, 0.08 × 2.", "The band gap is direct, at a point near k = (0.46, 0.25, −0.47). The valence bands are as high at the zone-boundary point k = (0.5, 0, −0.5), to within 0.01 eV. The conduction bands are as low at a point near k = (0.13, 0.22, −0.47), to within 0.01 eV. Here k is in the reciprocal axes of the conventional cell."]}, "run_times": {"relaxation_and_ground_state": ["The learned potential PET-OMat, first guess at the structure, which DFT may not use (64 atoms): 16 s on 4 vCPUs (AMD EPYC).", "r²SCAN+U single point, 21 runs: from 13 s (64 atoms, 12 k-points, light settings) to 98 s (64 atoms, 36 k-points, spin-polarised) on 16 vCPUs (AMD EPYC), summing to 13 min.", "r²SCAN+U relaxation (64 atoms, 8 k-points, spin-polarised, 9 steps): 66 s on 16 vCPUs (AMD EPYC).", "r²SCAN+U single point with band energies, 3 runs (64 atoms, 36 k-points, spin-polarised): from 80 s (bands at 15 k-points) to 3.4 min (bands at 69 k-points) on 16 vCPUs (AMD EPYC), summing to 7.0 min.", "Together these used 5.8 vCPU-hours."]}}